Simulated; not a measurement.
{"material": "amorphous Al₆₈La₃₂ oxide", "family": "amorphous high-κ oxides", "design": {"base": "Al", "second": "La", "second_percent": 32, "third": null, "third_percent": 0, "fourth": null, "fourth_percent": 0, "nitrogen": 0}, "nominal_atomic_percent": {"Al": 27.2, "La": 12.8, "O": 60.0}, "method": "One cell of this glass, which learned potentials quenched from the melt and DFT then relaxed. One cell's values scatter about the glass's. Springs kept the hot anions from pairing. So fast a quench leaves more disorder than a real glass has, and the composition may really crystallise or unmix. VASP then calculated the cells in r²SCAN+rVV10 at one k-point, without spin. A cell counts as relaxed if no force is over 0.15 eV/Å. A learned potential proposes how the ions follow a strain or a field, and directions in which it slides are pinned. That can leave one cell's modulus a fifth too high. The moduli are Voigt's averages, an upper bound. Neighbours are counted within 1.32 times the cation's usual distance to its three nearest anions, and their means are over the cations. The mean bond length averages each kind of bond's median. The formation energy is from the elements' crystals and molecules, whose runs had their own cutoff and k-meshes, with no correction. The electrons' responses are plain r²SCAN's. The spectrum is of independent electrons on a finer mesh, with the empty bands raised by HSE06's shift. Tauc's line is fitted where α is 30,000 to 200,000 per cm, and no gap is given where it ends well below the cells' lowest transitions. The index is at 633 nm, from ε∞ in a finite field, with that spectrum's dispersion.", "check_against_measurements": {"summary": "Against measurements on dense films and bulk glasses of oxides and oxynitrides, this method's mean error, and its root-mean-square error in a change, were: density 1% low and 5% (45 cases); Young's modulus 18% low and 21% (29 cases); index 1% high and 3% (34 cases); dielectric constant κ 3% low and 37% (76 cases); Tauc gap 13% low and 23% (31 cases, and 1 with no value). Over amorphous materials of all sorts, they were 1% high and 2% for 50 bond lengths, and 1% high and 13% for 53 coordination numbers. No formation energy or thermal conductivity was compared.", "properties": {"density": {"bar": "met", "least_change_taken_as_resolved": "12%"}, "Young's modulus": {"bar": "missed, with an error in a change of 21% (23% among films), against a bar of 11% and 64% for predicting no change", "least_change_taken_as_resolved": "26%"}, "refractive index": {"bar": "missed, with an error in a change of 4.1% among films, against a bar of 3.5% and 19% for predicting no change", "least_change_taken_as_resolved": "7%"}, "dielectric constant κ": {"bar": "missed, with an error in a change of 37% (45% among films), against a bar of 15% and 90% for predicting no change", "least_change_taken_as_resolved": "57%"}, "Tauc gap": {"bar": "missed, with an error in a change of 23%, against a bar of 9% and 39% for predicting no change", "least_change_taken_as_resolved": "26%"}, "mean bond length": {"bar": "missed, with an error in a change of 2.7% among films, against a bar of 2% and 22% for predicting no change", "least_change_taken_as_resolved": "4%"}, "mean coordination number": {"bar": "missed, with an error in a change of 13% (15% among films), against a bar of 10% and 69% for predicting no change", "least_change_taken_as_resolved": "17%"}}}, "atoms_in_the_cell": {"Al": 28, "La": 12, "O": 60}, "density_g_per_cm3": 4.383, "mean_coordination": 5.175, "mean_bond_length_angstrom": 2.086, "formation_energy_ev_per_atom": -3.383, "static_dielectric_constant": 13.712, "refractive_index": 1.819, "tauc_gap_ev": 5.734, "electronic_dielectric_constant": 3.243, "hse06_gap_between_levels_at_gamma_ev": 5.138, "failures": ["It gave no elastic constants. They came out unstable, which this method's noise can cause."], "structure_from_the_learned_potential": {"cubic_cell_side_angstrom": 10.874, "positions_angstrom": {"Al": [[9.802, 10.155, 2.084], [6.73, 1.095, 6.631], [8.577, 3.582, 5.329], [0.906, 2.994, 6.222], [2.201, 3.196, 1.575], [10.682, 5.556, 6.408], [3.641, 8.64, 9.146], [4.811, 2.36, 2.802], [10.281, 2.793, 0.323], [7.829, 1.118, 0.717], [10.381, 7.927, 4.573], [7.384, 9.1, 0.452], [1.113, 5.082, 3.76], [4.084, 10.227, 6.688], [3.5, 4.561, 7.297], [5.66, 0.26, 9.383], [3.651, 1.896, 5.735], [8.657, 9.728, 5.826], [7.911, 6.612, 5.258], [0.854, 8.673, 10.272], [3.294, 8.958, 1.162], [10.443, 6.993, 1.928], [7.627, 1.082, 3.75], [10.614, 2.189, 3.314], [2.127, 7.362, 6.609], [2.676, 6.14, 1.651], [5.494, 7.165, 0.188], [6.695, 4.294, 7.312]], "La": [[5.898, 7.711, 7.307], [0.701, 10.813, 6.97], [5.099, 3.683, 10.524], [4.689, 5.146, 4.447], [1.346, 5.507, 9.743], [9.083, 2.403, 8.406], [9.0, 9.682, 9.023], [5.957, 9.088, 3.692], [7.755, 4.487, 2.082], [2.413, 0.738, 10.423], [8.472, 6.048, 9.808], [1.699, 10.065, 3.73]], "O": [[6.374, 5.649, 0.258], [6.149, 6.911, 4.786], [9.311, 1.386, 10.601], [0.511, 1.844, 4.949], [9.69, 3.017, 1.926], [2.89, 4.625, 0.823], [1.577, 9.457, 0.909], [2.688, 3.107, 6.596], [3.302, 4.526, 8.998], [3.898, 7.262, 1.149], [7.337, 8.122, 9.869], [8.304, 8.339, 4.509], [4.865, 9.91, 8.31], [3.914, 9.74, 10.595], [9.317, 0.228, 7.158], [2.217, 7.74, 9.714], [10.029, 4.098, 10.017], [9.769, 4.013, 6.58], [0.67, 10.188, 9.299], [4.966, 9.166, 5.667], [7.968, 4.956, 4.458], [2.858, 8.849, 7.409], [7.382, 2.805, 6.411], [8.84, 2.316, 4.15], [1.143, 2.539, 0.32], [10.339, 9.672, 5.233], [2.793, 0.281, 5.772], [6.237, 8.288, 1.427], [6.964, 2.601, 0.775], [0.06, 0.549, 2.584], [7.009, 0.81, 8.331], [3.672, 9.525, 2.769], [9.029, 6.304, 1.193], [0.5, 2.137, 7.741], [2.668, 5.785, 3.35], [9.658, 6.784, 5.81], [5.444, 4.006, 2.526], [1.324, 7.983, 5.15], [0.96, 4.639, 5.427], [7.405, 5.868, 6.945], [10.687, 6.233, 3.506], [7.137, 3.982, 8.941], [5.002, 1.027, 6.469], [7.453, 0.116, 5.25], [3.424, 6.162, 6.477], [0.931, 6.299, 7.514], [4.838, 7.356, 9.409], [1.075, 6.618, 1.101], [3.527, 2.034, 1.582], [6.822, 10.724, 10.77], [10.333, 7.691, 9.772], [5.985, 1.169, 3.253], [7.92, 8.815, 7.148], [4.481, 1.509, 9.705], [9.092, 9.472, 0.645], [8.266, 0.251, 2.333], [1.116, 3.502, 2.927], [3.928, 2.722, 4.266], [5.103, 4.198, 6.697], [10.493, 8.636, 2.787]]}}, "structure_relaxed_by_dft": {"cubic_cell_side_angstrom": 10.862, "positions_angstrom": {"Al": [[9.801, 10.143, 2.084], [6.725, 1.09, 6.627], [8.58, 3.578, 5.324], [0.917, 2.981, 6.208], [2.202, 3.197, 1.579], [10.669, 5.553, 6.411], [3.627, 8.63, 9.128], [4.809, 2.355, 2.798], [10.266, 2.788, 0.321], [7.819, 1.11, 0.719], [10.355, 7.923, 4.569], [7.382, 9.086, 0.484], [1.111, 5.084, 3.758], [4.073, 10.216, 6.675], [3.498, 4.56, 7.288], [5.646, 0.243, 9.384], [3.649, 1.895, 5.727], [8.641, 9.722, 5.826], [7.907, 6.611, 5.258], [0.839, 8.668, 10.258], [3.307, 8.95, 1.146], [10.429, 6.988, 1.931], [7.629, 1.088, 3.747], [10.612, 2.185, 3.311], [2.13, 7.358, 6.599], [2.691, 6.141, 1.645], [5.515, 7.176, 0.156], [6.691, 4.284, 7.299]], "La": [[5.848, 7.682, 7.273], [0.686, 10.797, 6.943], [5.099, 3.684, 10.519], [4.686, 5.149, 4.435], [1.346, 5.49, 9.748], [9.069, 2.395, 8.395], [8.955, 9.669, 9.022], [5.961, 9.102, 3.692], [7.759, 4.489, 2.076], [2.402, 0.747, 10.41], [8.449, 6.037, 9.788], [1.708, 10.031, 3.714]], "O": [[6.371, 5.643, 0.263], [6.152, 6.902, 4.771], [9.297, 1.38, 10.585], [0.517, 1.838, 4.938], [9.674, 3.008, 1.924], [2.897, 4.621, 0.826], [1.588, 9.447, 0.903], [2.689, 3.106, 6.593], [3.292, 4.527, 8.987], [3.905, 7.258, 1.117], [7.276, 8.092, 9.898], [8.311, 8.323, 4.499], [4.857, 9.897, 8.292], [3.933, 9.73, 10.571], [9.285, 0.208, 7.152], [2.204, 7.738, 9.703], [10.007, 4.094, 10.003], [9.743, 4.022, 6.594], [0.657, 10.172, 9.274], [4.936, 9.146, 5.647], [7.974, 4.951, 4.452], [2.852, 8.841, 7.398], [7.377, 2.798, 6.401], [8.848, 2.308, 4.151], [1.142, 2.554, 0.318], [10.315, 9.67, 5.223], [2.783, 0.283, 5.768], [6.222, 8.281, 1.448], [6.954, 2.592, 0.78], [0.074, 0.549, 2.572], [6.996, 0.802, 8.334], [3.679, 9.521, 2.753], [9.019, 6.297, 1.194], [0.5, 2.133, 7.727], [2.665, 5.793, 3.347], [9.65, 6.786, 5.82], [5.441, 4.003, 2.528], [1.319, 7.979, 5.147], [0.947, 4.627, 5.42], [7.395, 5.862, 6.946], [10.666, 6.23, 3.511], [7.125, 3.974, 8.932], [4.996, 1.024, 6.459], [7.441, 0.116, 5.241], [3.436, 6.163, 6.468], [0.949, 6.284, 7.508], [4.818, 7.334, 9.373], [1.078, 6.612, 1.108], [3.524, 2.034, 1.582], [6.821, 10.699, 10.759], [10.305, 7.676, 9.754], [5.987, 1.169, 3.254], [7.885, 8.792, 7.132], [4.469, 1.501, 9.693], [9.092, 9.448, 0.652], [8.262, 0.243, 2.331], [1.112, 3.505, 2.926], [3.92, 2.719, 4.257], [5.099, 4.19, 6.688], [10.486, 8.627, 2.785]]}}, "run_times": ["melt and quench on the learned potential PET-MAD-S 1.6 (with VASP's single points, to correct its pressure), 6 runs (100 atoms): 5,394 to 8,168 s each on 4 vCPUs (AMD EPYC).", "r²SCAN+rVV10 relaxation in VASP, 6 runs (100 atoms): 460 to 786 s each on 16 vCPUs (AMD EPYC).", "r²SCAN response to a field in VASP, 4 runs (100 atoms): 2,182 to 2,895 s each on 16 vCPUs (AMD EPYC).", "r²SCAN+rVV10 force constants in VASP, 4 runs (100 atoms): 723 to 911 s each on 16 vCPUs (AMD EPYC).", "r²SCAN+rVV10 elastic constants in VASP, 5 runs (100 atoms): 941 to 4,863 s each on 16 vCPUs (AMD EPYC, Intel Xeon).", "HSE06 levels in VASP, 4 runs (100 atoms): 253 to 362 s each on 16 vCPUs (AMD EPYC).", "r²SCAN optical spectrum in VASP, 4 runs (100 atoms): 766 to 874 s each on 16 vCPUs (AMD EPYC, Intel Xeon).", "r²SCAN+rVV10 elastic constants in VASP, with no result: 1,528 s on 16 vCPUs (AMD EPYC)."]}